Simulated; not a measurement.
{"formula": "Au3ScO6", "space_group": "P-1", "property": "refractive index and optical absorption", "method": {"name": "r²SCAN by independent particles, moved to HSE06's gap, without excitons, local fields, phonons or spin–orbit coupling", "program": "dft", "known_error": "In our tests on 54 crystals with direct gaps over 1.2 eV, it missed the refractive index measured below the gap by 3% on average, while Abbe numbers were about a quarter too high, and absorption near the edge was often only half the measured."}, "notes": ["If p, d or f levels of Au form a band edge, spin–orbit coupling mixes them, which can brighten a weak or forbidden transition, though not one that parity forbids, and can shrink the spread between polarisations.", "If this gap lies between the filled and the empty d levels of Au, excitations within that shell can absorb light far below it.", "The onsets share the error of HSE06's gap. In our one test on a compound with trivalent Cu, Ag or Au, the mixed-valent AgO, HSE06's gap was a few tenths of an eV narrower than the measured one, though it often overstates other metals' gaps between d levels.", "Coordinates of k are in the reciprocal axes of the conventional cell.", "The remaining notes are on the crystal's structure and ground state.", "In our tests on compounds of Rh, Ir, Pd, Pt or Au with oxygen or a halogen, the gap in r²SCAN was typically 30 to 50% narrower than HSE06's, which may itself be too wide."], "values": {"refractive_index_at_long_wavelengths": 2.39, "electronic_permittivity": 5.73, "refractive_index_at_589_nm": 2.52, "refractive_index_at_589_nm_by_polarisation": {"at 41° from a": 2.14, "at 37° from c": 2.66, "at 40° from b": 2.73}, "birefringence_at_long_wavelengths": 0.515, "birefringence_at_589_nm": 0.594, "abbe_number": null, "onset_of_direct_absorption_at_1_per_μm_eV": 2.76, "onset_above_band_gap_eV": 0.22, "onset_of_direct_absorption_at_10_per_μm_eV": 4.28, "direct_absorption_at_589_nm_per_μm": 0, "efficiency_of_an_ideal_solar_cell_0.5_μm_thick_by_direct_absorption_percent": 7.8}, "structure": {"cell": {"a": 4.367, "b": 5.727, "c": 5.832, "alpha": 67.9, "beta": 87.1, "gamma": 90.82}, "sites": [["Au", "1a", 0, 0, 0], ["Au", "1e", 0.5, 0.5, 0], ["Au", "1f", 0.5, 0, 0.5], ["Sc", "1g", 0, 0.5, 0.5], ["O", "2i", 0.1793, 0.1435, 0.6517], ["O", "2i", 0.2393, 0.6884, 0.154], ["O", "2i", 0.3172, 0.6549, 0.6745]], "relaxed_in": "r²SCAN", "starting_structure": "a guess, made by putting other elements into another crystal's structure, and relaxing or resizing it with learned potentials"}, "ground_state": {"method": "r²SCAN", "program": "dft", "energy_above_hull_meV_per_atom": 0, "magnetic_order": "none"}, "notes_on_the_results": {"notes": ["Every transition is moved up by 1.27 eV, which makes the least direct gap 2.57 eV, as in HSE06. The band gap in HSE06 is 2.54 eV, and without phonons nothing is absorbed between the two.", "The transition across r²SCAN's least direct gap, at the zone-boundary point k = (0.5, 0.5, 0.5), is forbidden or nearly so: its Kane energy 2|p|²/m is under 0.01 eV. The first transition at that point whose mean Kane energy is 1 eV or more lies 2.35 eV higher.", "Some polarisation reaches 1 per μm at 2.67 eV, and at 2.97 eV all of them do, a spread of 0.30 eV. The first polarisation lies at 9° from c and the last at 45° from b, 82° apart.", "Up to 10 eV, the mean ε₂, smoothed, has a peak of 8.9 at 5.2 eV.", "The mean index rises by 0.1265 from 656 to 486 nm, for an Abbe number of 12.0, which doesn't count, since the crystal absorbs at or near those wavelengths.", "Sunlight (AM1.5G) offers 5.7 mA/cm² above the band gap of 2.54 eV, of which a film 500 nm thick on a mirror, with no reflection at its front, absorbs 3.8. With only the radiative loss of a perfect absorber with that gap, a film's efficiency would be 7.8%.", "In hindsight, the test on AgO probably shows no error of HSE06's."]}, "run_times": {"this_property": ["HSE06 single point with band energies (10 atoms, 120 k-points, bands at 6 k-points): 30 s on 16 vCPUs (AMD EPYC).", "r²SCAN single point with independent-particle optics, 2 runs (10 atoms, 140 k-points): 20 s (1 k-point for the optics, 19 empty bands) and 5.5 min (35 empty bands) on 4 vCPUs (AMD EPYC).", "Together these used 31 vCPU-minutes."]}}